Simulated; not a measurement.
{"fragment": "CH3O", "formula": "CH3O", "covered_by": "(EtCp)*, 3 in the cell, or 1.9 a nm²", "abbreviations": {"EtCp": "ethylcyclopentadienyl, C7H9"}, "face": "Ir(111)", "about": "Part of a network of reactions for the thermal atomic layer deposition of Ir on itself. The slab was cut from the crystal at rev-vdW-DF2's lattice (a = 3.859 Å), and is 11.1 Å thick, with its lowest 67% of atoms held. In rev-vdW-DF2's tests of this slab with Cl, CO and an adatom, a finer k-mesh than the energies' moved an energy of adsorption by up to 0.02 eV (1.0%), a wider cell (where the site was the same) by 0.05 eV (2.3%), and more held layers by 0.06 eV (2.9%), where the percentages are of those energies' mean size.", "method": "Plane-wave PAW DFT in our DFT code. rev-vdW-DF2 made the structures and vibrations, from starts that learned potentials proposed, and r²SCAN+rVV10, optB88-vdW and RPBE are single points on those structures. optB88-vdW is close kin to rev-vdW-DF2, so their agreement shows little. RPBE has no dispersion, so it binds large fragments too weakly, to the slab and to each other. A star marks what is adsorbed. Energies are electronic, with no zero-point energy unless they say so. PET-MAD ran with D3 dispersion. The slab is Ir150, with its lowest 100 atoms held, in a cell of 1.61 nm² by 30 Å, with a dipole correction. Its k-mesh is 2×2 shifted for structures and 3×3 shifted for energies, which are extrapolated from a Gaussian smearing of 0.2 eV. Each energy had a search for lower electronic states. rev-vdW-DF2's also tested for a magnet, and the other methods have spin only where it found one. In a bond or a structure the slab's atoms are marked (s) and the layer's (l), and z is from the slab's highest atom under the layer alone. Atoms count as bonded within 1.22 times the sum of their covalent radii plus 0.1 Å, and hollows of different stacking aren't told apart. Wavenumbers are with the slab held still, so by the reduced mass the stretch of a bond to one of its atoms is too low, by up to about half where that atom is much the lighter. The layer is held still too, so the stretch of a heavy atom's bond to one of its light atoms can be several times too low. The layer's copies are spectators, and whatever the equation names is added to them. Every structure has that same count, which stay whole on the slab but are arranged anew, and its energy is taken against the layer alone, as its own search arranged it, which needn't be the lowest way. What is added can squeeze the spectators into the rest of a small cell, which can cost more than on a wide face at this coverage. Only a metal atom that is added, bare or in a complex, may bond to spectators, and not if one of its ligands is their like. Any other bond to one counts as another species, and so as another step. Whether such a layer would form, or last at a process's temperature, isn't tested here.", "the_layer_alone_in_rev-vdW-DF2": {"copies_by_their_bonds": {"C to 1 Ir (×5)": 3}}, "known_errors": ["Against 9 binding energies of H, O and small molecules on Ru, Rh and Ir, derived from measurements, the mean absolute error was 0.33 eV (29% of the mean size) in rev-vdW-DF2, 0.49 (43%) in r²SCAN+rVV10, 0.33 (29%) in optB88-vdW and 0.29 (25%) in RPBE. In rev-vdW-DF2, all of them were too strong. RPBE's error is mostly that of NH₃ and two alkanes, which it binds too weakly or not at all. In rev-vdW-DF2, 7 differences between them of over 0.2 eV (0.61 on average) were 25% off, and 100% had the right sign. So rev-vdW-DF2 missed our pass mark (0.2 eV and 25%, with differences under 50% off and 85% right in sign). Trends between faces are barely tested. No measured case had a halogen, a precursor or a large ligand, or was on Mo or a compound.", "That check is of clean faces. Among spectators only two values were checked, water's binding among O on Ru and CO's barrier to burning among O on Rh (with 0.44 of a layer, against the measured 0.5), and the mean absolute error was 0.18 eV (20% of the mean size) in rev-vdW-DF2, 0.33 (37%) in r²SCAN+rVV10, 0.18 (21%) in optB88-vdW and 0.27 (30%) in RPBE. These are too few for a pass.", "A lower arrangement may exist. A fragment that is no step's reactant has seldom had such a start.", "Of 161 random states and tops on covered faces, a search twice as long from another seed found one lower by over 0.1 eV for 29 (18%), by 1.12 eV at most, and only a higher one for 25. It found one for 1 of the 2 that had none.", "In 14 random cases with no spin in the narrower cells, VASP's r²SCAN+rVV10 gave the saddles' heights over their two ends within 0.008 eV of this program's on average (1.0% of their mean size), and 0.04 eV at worst."], "search": "The learned potential PET-MAD relaxed 73 starts, and then 32 changes to the lowest. Some were set aside, as it bonded to a spectator (5 starts); it broke up (2 starts); a spectator broke up (1 start). Another learned potential relaxed the lowest again. DFT relaxed 4 of the proposed structures.", "reaction": "CH4(g) + H2O(g) → CH3O* + 1.5 H2(g)", "its_energy_eV": {"covered": {"rev-vdW-DF2": 1.12, "r²SCAN+rVV10": 1.11, "optB88-vdW": 1.02, "RPBE": 2.23, "range": "1.21 eV, 88% of their mean size (0.10 eV without RPBE)", "signs": "agree"}, "clean": {"rev-vdW-DF2": 1.13, "r²SCAN+rVV10": 1.09, "optB88-vdW": 1.07, "RPBE": 1.99}}, "rise_from_the_clean_face_eV": {"rev-vdW-DF2": 0.0, "r²SCAN+rVV10": 0.01, "optB88-vdW": -0.05, "RPBE": 0.24, "range": "0.29 eV, of values near zero (0.06 eV without RPBE)", "signs": "differ, but only by RPBE's"}, "in_rev-vdW-DF2": {"bonded": "O to 1 Ir", "bonded_on_the_clean_face": "O to 3 Ir", "bonds_to_the_slab_Å": {"O5–Ir(s)": [2.02]}, "own_bonds_Å": {"C1–H2": 1.11, "C1–H3": 1.12, "C1–H4": 1.11, "C1–O5": 1.4}, "bader_charge_e": -0.48, "bader_charges_e": {"C1": 0.53, "H2": -0.02, "H3": -0.01, "H4": -0.01, "O5": -0.97}, "work_function_eV": {"the_layer_alone": 3.85, "with_it": 3.93}, "wavenumbers_cm-1": "111 122 209 248 274 431 1031 1098 1109 1378 1380 1411 2761 2822 2904", "to_the_nearest_spectators_Å": ["H2–H(l) 2.11", "O5–H(l) 2.30", "O5–H(l) 2.32"], "structure_Å": "C1 0.00 0.00 2.60; H2 -0.94 -0.55 2.41; H3 -0.21 1.06 2.34; H4 0.24 -0.07 3.68; O5 1.07 -0.53 1.88; Ir(s) 1.00 -0.53 -0.13; H(l) -3.05 -0.46 2.37; H(l) 3.06 0.55 2.28; H(l) 0.90 -2.81 2.26"}, "notes": ["Some of the clean face's values are from a cell of another width."], "run_times": ["a search for a fragment's layers with the learned potential PET-MAD (262 atoms): 4,219 s on 16 vCPUs (AMD EPYC).", "anneals by molecular dynamics, and relaxations with a learned potential, and not DFT (198 atoms): 129 s on one shared H100.", "relaxations with a learned potential, and not DFT, 2 runs (198 to 203 atoms): 2 s each on one shared H100.", "rev-vdW-DF2 relaxation of a slab in our DFT code, 8 runs (198 to 203 atoms): 288 to 961 s each on 16 vCPUs (AMD EPYC, Intel Xeon).", "a run of our DFT code that needed more memory, 2 runs (198 atoms): 354 to 375 s each on 16 vCPUs (AMD EPYC).", "rev-vdW-DF2 single point on a slab in our DFT code, with a search for lower electronic states, 3 runs (198 to 203 atoms): 729 to 1,034 s each on 32 vCPUs (AMD EPYC).", "a search for a fragment's poses with the learned potential PET-MAD (155 atoms): 706 s on 16 vCPUs (Intel Xeon).", "a search for a fragment's poses among spectators with the learned potential PET-MAD (203 atoms): 783 s on 16 vCPUs (AMD EPYC).", "r²SCAN+rVV10 single point on a slab in our DFT code, with a search for lower electronic states (198 atoms): 1,107 s on 16 vCPUs (AMD EPYC).", "optB88-vdW single point on a slab in our DFT code, with a search for lower electronic states (198 atoms): 340 s on 16 vCPUs (AMD EPYC).", "RPBE single point on a slab in our DFT code, with a search for lower electronic states (198 atoms): 311 s on 16 vCPUs (AMD EPYC).", "rev-vdW-DF2 single point on a slab in our DFT code, with a search for lower electronic states (198 atoms): 130 s on 16 vCPUs (AMD EPYC).", "rev-vdW-DF2 force constants of an adsorbate by finite differences in our DFT code (203 atoms): 3,585 s on 16 vCPUs (Intel Xeon).", "r²SCAN+rVV10 single point on a slab in our DFT code, with a search for lower electronic states (203 atoms): 930 s on 32 vCPUs (Intel Xeon).", "optB88-vdW single point on a slab in our DFT code, with a search for lower electronic states (203 atoms): 141 s on 32 vCPUs (AMD EPYC).", "RPBE single point on a slab in our DFT code, with a search for lower electronic states (203 atoms): 110 s on 32 vCPUs (AMD EPYC)."]}